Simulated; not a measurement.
{"film": "amorphous SnO₂", "guest": "Ir", "method": "Plane-wave PAW DFT in our DFT code, at Γ, in fixed periodic cells with one added atom of the guest. Many starts were proposed by a learned potential, and r²SCAN found every structure here, with a cutoff of 330 eV, coarse grids and a held total spin. Energies are single points at those structures, with a free spin and the program's search for lower electronic states, in r²SCAN, r²SCAN+rVV10 and PBEsol at 570 eV, and in HSE06 and DD-PBE0 at 510 eV. (The cutoffs are smooth, and the program's warnings quote their upper ends, 10% higher.) Another method may prefer another site, spin or path than r²SCAN's. DD-PBE0 is PBE0 with 1/ε∞ of exact exchange, here 0.23. A full shell with a wide gap was tested for a magnetic state only in r²SCAN. There is no spin–orbit coupling, and no thermal or zero-point term. A cell's highest filled and lowest empty Kohn–Sham levels are given where they lie at the guest, shifted for its images, which can put them outside the gap.", "cells": "The film is modelled by 6 periodic cells, with no surface, which were chosen from 8 for a low energy and a wide gap. First the learned potential PET-MAD-S 1.6 quenched them from the melt at a median rate of about 60 K/ps, with springs to keep hot anions from pairing. r²SCAN, in an earlier build of our DFT code, then aged each by keeping whichever of over 100 local disturbances lowered it, and r²SCAN+rVV10 relaxed it to zero stress. This record uses 2 of them.", "check_against_measurements": "We found no measured energy of solution or charge level to check these against. Ten ions' bonds in silica, two silicate glasses and As₂Se₃ were a mean of 3.7% from those in X-ray absorption, and mostly too long, which missed our mark of 3%. The measured ions have compensating charges nearby, which these lack, and six are in a glass of another composition.", "known_errors": "Cells scatter by a median 0.14 eV, and in 10 trials another seed's first search moved the stablest energy by a mean of 0.15 eV (each about 6% of a typical one), and at worst by 0.65 eV. In cells four times as large, 9 energies at charge +1 moved by a mean of 0.02 eV (about 1%), 16 at +2 by 0.10 eV (2%), and 10 at higher charges by 0.25 eV (5%), and at worst by 0.53 eV. About a tenth of charged sites have a potential that is centred away from the guest, and can be further off. VASP's r²SCAN, at the same structures, differed from 21 energies of solution by a mean of 0.04 eV (1.5%). A search twice as hard found a site over 0.1 eV lower for 16 of 81 charges, and ended that much higher for 3. Real films have rarer and deeper sites, and other defects, than a few small cells do, and their density may differ.", "film_alone": {"atoms_in_a_cell": {"O": 70, "Sn": 35}, "density_g_per_cm3": 6.86, "r²SCAN_permittivity_at_Γ_as_a_median_of_three_cells": {"static": 14.66, "optical": 4.26}, "gap_at_Γ_eV": {"r²SCAN": 1.22, "r²SCAN+rVV10": 1.19, "PBEsol": 0.62, "HSE06": 2.26, "DD-PBE0": 2.8}}, "definitions": "An energy of solution is that of moving one atom from its own crystal (fcc Ir, relaxed in each semilocal method on a dense mesh), or from the vacuum, to the lowest site found in a cell. Any electrons go to or from the middle of that method's gap. A real contact sets another Fermi level, and each eV higher adds the charge × 1 eV, so a negative energy needn't mean that the metal dissolves. A charge is the whole cell's, and needn't be the guest's oxidation state. Its images are corrected by Kumagai and Oba's scheme. Charges from −1 to +3 were tried. A learned potential relaxed over 100 starts in a cell, in its voids and its bonds, and at each charge r²SCAN relaxed the lowest few and some others. The guest replaces no atom, so a slow reaction with the film could end lower. A charge has values only if r²SCAN leaves no loose electron, hole or spin in the film in at least half of the cells, though the film's own bonds may take up or give a pair of electrons. A level under 0 or over the gap lies in a band. Two of the film's atoms count as bonded up to 0.33 Å over their covalent radii's sum, unless both are Si, Ge, B or P and they share two or more N, O or C neighbours. A bond is listed as broken or made only if their distance also changes by over 0.5 Å, and a metal's contacts with metals, Si or Ge aren't listed.", "references'_moments_μB": {"the_free_atom": 3.0}, "charges_with_no_value": {"−1": "In r²SCAN an electron lies in the film, away from the guest, in most or all of the cells.", "0": "In r²SCAN an electron lies in the film, away from the guest, in most or all of the cells.", "+1": "In r²SCAN an electron lies in the film, away from the guest, in most or all of the cells.", "+2": "In r²SCAN an electron lies in the film, away from the guest, in most or all of the cells.", "+3": "In r²SCAN an electron lies in the film, away from the guest, in most or all of the cells."}, "run_times": ["the guest's starting places, by geometry alone, 2 runs: 6 s each on 4 vCPUs (AMD EPYC).", "relaxations with a learned potential, and not DFT, 20 runs (106 atoms): 4 to 14 s each on one shared H100.", "relaxations at each charge, in r²SCAN at the searches' cutoff, in our DFT code, 2 runs (106 atoms): 86 to 99 s each on one H100.", "single points in r²SCAN, then r²SCAN+rVV10, then PBEsol, with the search for lower states, in our DFT code, 4 runs (105 to 106 atoms): 126 to 253 s each on 8 vCPUs (AMD EPYC, AMD EPYC 9755).", "single points in HSE06, then DD-PBE0, with the search for lower states, in our DFT code, 2 runs (105 atoms): 25 to 34 s each on one H200.", "relaxations at each charge, in r²SCAN at the searches' cutoff, in our DFT code (106 atoms): 52 s on 4 vCPUs (AMD EPYC).", "single points in HSE06, then DD-PBE0, with the search for lower states, in our DFT code, 2 runs (106 atoms): 41 to 43 s each on one H100.", "relaxations of the film with the guest taken out, in r²SCAN at the searches' cutoff, in our DFT code, 2 runs (105 atoms): 46 to 61 s each on 4 vCPUs (AMD EPYC).", "single points in r²SCAN, with the search for lower states, in our DFT code (105 atoms): 51 s on 8 vCPUs (AMD EPYC 9755).", "the free atom in r²SCAN, in our DFT code (1 atoms): 272 s on 8 vCPUs (AMD EPYC).", "the free atom in r²SCAN+rVV10, in our DFT code (1 atoms): 353 s on 8 vCPUs (AMD EPYC).", "the free atom in PBEsol, in our DFT code (1 atoms): 389 s on 8 vCPUs (AMD EPYC).", "the free atom in HSE06, in our DFT code (1 atoms): 138 s on 8 vCPUs (AMD EPYC).", "the free atom in DD-PBE0, in our DFT code (1 atoms): 111 s on 8 vCPUs (AMD EPYC).", "the guest's own crystal, relaxed in r²SCAN, in our DFT code (1 atoms): 13 s on 8 vCPUs (AMD EPYC).", "the guest's own crystal, relaxed in r²SCAN+rVV10, in our DFT code (1 atoms): 15 s on 8 vCPUs (AMD EPYC).", "the guest's own crystal, relaxed in PBEsol, in our DFT code (1 atoms): 10 s on 8 vCPUs (AMD EPYC)."]}